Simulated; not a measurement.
{"step": "Al(CH3CH(CH2)CH3)3* → Al(CH3CH(CH2)CH3)2* + CH3CH(CH2)CH3*", "covered_by": "CH3CH(CH2)CH3*, 5 in the cell, or 2.5 a nm²", "abbreviations": {"CH3CH(CH2)CH3": "isobutyl, C4H9"}, "face": "Al₃Sc(111)", "about": "Part of a network of reactions for the thermal atomic layer deposition of Al3Sc on itself. The slab was cut from the crystal at rev-vdW-DF2's lattice (a = 4.094 Å), and is 7.3 Å thick, with its lowest 50% of atoms held and Al and Sc outermost. In rev-vdW-DF2 it had the lowest surface energy of 9 endings of 5 low-index faces that aren't polar, each in its smallest cell, at chemical potentials midway between those of the film's equilibria with its two neighbouring solids. In rev-vdW-DF2's tests of this slab with Cl, CO and an adatom, a finer k-mesh than the energies' moved an energy of adsorption by up to 0.03 eV (2.3%), a wider cell (where the site was the same) by 0.04 eV (2.8%), and more held layers by 0.11 eV (7.6%), where the percentages are of those energies' mean size.", "method": "Plane-wave PAW DFT in our DFT code. rev-vdW-DF2 made the structures and vibrations, from starts that learned potentials proposed, and r²SCAN+rVV10, optB88-vdW and RPBE are single points on those structures. optB88-vdW is close kin to rev-vdW-DF2, so their agreement shows little. RPBE has no dispersion, so it binds large fragments too weakly, to the slab and to each other. A star marks what is adsorbed. Energies are electronic, with no zero-point energy unless they say so. PET-MAD ran with D3 dispersion. The slab is Al84Sc28, with its lowest 56 atoms held, in a cell of 2.03 nm² by 27.5 Å, with a dipole correction. Its k-mesh is 2×2 shifted for structures and 2×2 shifted for energies, which are extrapolated from a Gaussian smearing of 0.2 eV. Each energy had a search for lower electronic states. rev-vdW-DF2's also tested for a magnet, and the other methods have spin only where it found one. In a bond or a structure the slab's atoms are marked (s) and the layer's (l), and z is from the slab's highest atom under the layer alone. Atoms count as bonded within 1.22 times the sum of their covalent radii plus 0.1 Å, and hollows of different stacking aren't told apart. Wavenumbers are with the slab held still, so by the reduced mass the stretch of a bond to one of its atoms is too low, by up to about half where that atom is much the lighter. The layer is held still too, so the stretch of a heavy atom's bond to one of its light atoms can be several times too low. The layer's copies are spectators, and whatever the equation names is added to them. Every structure has that same count, which stay whole on the slab but are arranged anew, and its energy is taken against the layer alone, as its own search arranged it, which needn't be the lowest way. What is added can squeeze the spectators into the rest of a small cell, which can cost more than on a wide face at this coverage. Only a metal atom that is added, bare or in a complex, may bond to spectators, and not if one of its ligands is their like. Any other bond to one counts as another species, and so as another step. Whether such a layer would form, or last at a process's temperature, isn't tested here. Each reactant and product is at its lowest found, in a cell of its own with the whole layer. But Al(CH3CH(CH2)CH3)3* was sought by landing the free molecule, so a lower form may lie behind a barrier. A path may pass through such a form, and the values still count from the given one.", "the_layer_alone_in_rev-vdW-DF2": {"copies_by_their_bonds": {"C to 1 Al and 1 Sc; H to 1 Sc": 5}}, "search": "The learned potential PET-MAD began 18 scans and 40 guesses with the bonds half made, tried tops in 64 further arrangements of the spectators, and refined the lowest. DFT tried 3 of its lowest paths, and a lower one may exist. Moves between sites, of the spectators too, are taken to be faster than the step.", "known_errors": ["Against 15 barriers of small molecules on Ru, Rh, Ir and NiAl, derived from measurements (three are those of functionals that match molecular beams, one of them RPBE), the mean absolute error was 0.41 eV (46% of the mean size) in rev-vdW-DF2, 0.50 (55%) in r²SCAN+rVV10, 0.35 (39%) in optB88-vdW and 0.16 (18%) in RPBE. On average rev-vdW-DF2 put the 7 from the gas 0.56 eV (77%) too low, the 5 splittings on the surface 0.29 eV (31%) too low and the 3 recombinations 0.28 eV (22%) too high. In rev-vdW-DF2, 29 differences between them of over 0.2 eV (0.87 on average) were 58% off, and 86% had the right sign. So rev-vdW-DF2 missed our pass mark (0.2 eV and 25%, with differences under 50% off and 85% right in sign). RPBE met it. Trends between faces are barely tested. No measured case had a halogen, a precursor or a large ligand, or was on Mo or a silicide.", "In all 26 whole reactions that were checked against tabulated enthalpies (of metal halides, carbonyls and RuO₄), all four methods put the way from the gaseous precursor to the film too far uphill, by a mean 1.6 to 1.9 eV a molecule (47% to 57% of the mean size). Their spread doesn't show this error, and how it's shared among the steps is unknown.", "That check is of clean faces. Among spectators only two values were checked, water's binding among O on Ru and CO's barrier to burning among O on Rh (with 0.44 of a layer, against the measured 0.5), and the mean absolute error was 0.18 eV (20% of the mean size) in rev-vdW-DF2, 0.33 (37%) in r²SCAN+rVV10, 0.18 (21%) in optB88-vdW and 0.27 (30%) in RPBE. These are too few for a pass.", "A lower arrangement may exist. A fragment that is no step's reactant has seldom had such a start.", "Of 161 random states and tops on covered faces, a search twice as long from another seed found one lower by over 0.1 eV for 29 (18%), by 1.12 eV at most, and only a higher one for 25. It found one for 1 of the 2 that had none.", "In 14 random cases with no spin in the narrower cells, VASP's r²SCAN+rVV10 gave the saddles' heights over their two ends within 0.008 eV of this program's on average (1.0% of their mean size), and 0.04 eV at worst."], "outcome": "The top is a saddle that was converged on DFT's forces, with a negative curvature along its mode. DFT relaxations from its two sides gave the structures before and after it. Those could stop at 0.05 eV/Å, so either may be a shelf and no true minimum.", "top_above_the_reactants_eV": {"covered": {"rev-vdW-DF2": 0.32, "r²SCAN+rVV10": 0.29, "optB88-vdW": 0.37, "RPBE": 0.42, "range": "0.13 eV, 37% of their mean size (0.08 eV without RPBE)"}, "clean": {"rev-vdW-DF2": 0.26, "r²SCAN+rVV10": 0.24, "optB88-vdW": 0.3, "RPBE": 0.31}}, "top_above_the_free_molecule_eV": {"covered": {"rev-vdW-DF2": -0.88, "r²SCAN+rVV10": -0.97, "optB88-vdW": -1.12, "RPBE": 2.56, "range": "3.68 eV, 266% of their mean size (0.24 eV without RPBE)", "signs": "differ, but only by RPBE's"}, "clean": {"rev-vdW-DF2": -1.31, "r²SCAN+rVV10": -1.35, "optB88-vdW": -1.39, "RPBE": 0.68}}, "rise_of_the_top_from_the_clean_face_eV": {"rev-vdW-DF2": 0.43, "r²SCAN+rVV10": 0.38, "optB88-vdW": 0.27, "RPBE": 1.88, "range": "1.61 eV, 218% of their mean size (0.16 eV without RPBE)", "signs": "agree"}, "rates": {"about": "By transition-state theory, at kT/h over the highest in free energy of the top and the two sides, with no tunnelling, diffusion or count of equivalent paths. Where two fragments meet, a constant is per site, and is to be multiplied by both coverages. The adsorbate's atoms vibrate harmonically on a rigid slab, with imaginary modes and those under 50 cm⁻¹ raised to that, which understates the entropy of what is loosely bound. They leave out the layer's own vibrations and the entropy of its arrangements. The products apart have no energy here, so no rise to them is counted.", "°C": [200, 300, 400], "forward": {"rev-vdW-DF2_zero_point_change_to_the_top_eV": 0.03, "rev-vdW-DF2_prefactor_over_the_top_at_300_°C_per_s": "2.4e+11", "log10_rate_constant_per_s": {"rev-vdW-DF2": [7.7, 8.4, 8.8], "r²SCAN+rVV10": [8.1, 8.6, 9.0], "optB88-vdW": [7.2, 7.9, 8.4], "RPBE": [6.7, 7.5, 8.0], "range": [1.4, 1.1, 1.0], "range_without_RPBE": [0.9, 0.7, 0.6]}}, "from_the_gas": {"about": "Of an ideal gas that is trapped at every collision, and then either leaves or takes this step, on 15 sites a nm². It assumes a free way to where the path begins, which may be a ready hole in the layer, so the real chance may be orders of magnitude lower.", "collisions_per_site_and_s_at_10_Pa": [5700.0, 5200.0, 4800.0], "log10_chance_per_collision_if_the_way_in_is_free": {"rev-vdW-DF2": [-0.2, -1.3, -2.3], "r²SCAN+rVV10": [0.0, -0.6, -1.6], "optB88-vdW": [0.0, -0.1, -0.6], "RPBE": [-36.4, -31.5, -28.0], "range": [36.4, 31.4, 27.4], "range_without_RPBE": [0.2, 1.2, 1.7]}}}, "in_rev-vdW-DF2": {"apart": {"Al(CH3CH(CH2)CH3)3*": "Al to 1 Al and 1 Sc; H to 1 Sc (×2)"}, "along_the_path": {"before": {"eV_against_the_top_on_the_structures_mesh": -0.22, "parting_Al1–C15_Å": 2.05, "bonded": "Al to 2 Al and 1 Sc; C to 1 Sc; H to 1 Sc"}, "top": {"eV_against_the_top_on_the_structures_mesh": 0.0, "parting_Al1–C15_Å": 2.78, "bonded": "Al to 2 Al and 1 Sc; C to 1 Al; H to 1 Sc"}, "after": {"eV_against_the_top_on_the_structures_mesh": -0.11, "parting_Al1–C15_Å": 3.76, "bonded": "Al to 2 Al and 1 Sc; C to 1 Al; H to 1 Sc"}}, "at_the_top": {"bonds_to_the_slab_Å": {"Al1–Al(s)": [2.67, 2.99], "Al1–Sc(s)": [2.9], "C15–Al(s)": [2.12], "H26–Sc(s)": [2.27]}, "own_bonds_Å": {"Al1–C2": 2.01, "C2–C5": 1.54, "C5–C7": 1.53, "C5–C11": 1.53, "C15–C18": 1.53, "C18–C20": 1.54, "C18–C24": 1.53, "Al1–C28": 2.04, "C28–C31": 1.55, "C31–C33": 1.53, "C31–C37": 1.53}, "bader_charge_e": -1.02, "bader_charges_e": {"Al1": 1.32, "C2": -0.66, "C5": 0.08, "C7": -0.02, "C11": 0.02, "C15": -0.64, "C18": 0.09, "C20": 0.02, "C24": -0.04, "C28": -0.7, "C31": 0.09, "C33": 0.02, "C37": 0.02}, "work_function_eV": {"the_layer_alone": 3.83, "with_it": 3.52}, "wavenumbers_cm-1": "76i 46 65 71 88 94 99 101 119 124 137 148 153 160 173 192 199 222 229 258 265 269 309 311 338 347 350 383 388 398 407 423 433 504 554 561 613 621 650 802 810 812 883 895 905 916 921 933 934 944 946 989 1001 1006 1044 1048 1057 1130 1138 1144 1146 1156 1162 1184 1189 1196 1280 1287 1297 1298 1302 1303 1317 1323 1344 1352 1353 1358 1368 1379 1386 1413 1414 1431 1434 1437 1440 1441 1441 1448 1456 1467 1487 2758 2773 2799 2839 2842 2884 2887 2888 2903 2915 2917 2921 2922 2925 2928 2931 2935 2970 2980 2981 2982 2989 2992 3003 3005 3008 3015", "to_the_nearest_spectators_Å": ["H19–H(l) 2.26", "H38–H(l) 2.26", "H32–H(l) 2.28"], "structure_Å": "Al1 0.00 0.00 2.07; C2 0.76 -1.13 3.55; H3 -0.04 -1.12 4.31; H4 1.62 -0.62 4.02; C5 1.14 -2.61 3.28; H6 0.41 -3.04 2.57; C7 2.53 -2.74 2.67; H8 2.68 -1.97 1.88; H9 3.31 -2.54 3.43; H10 2.71 -3.75 2.27; C11 1.08 -3.44 4.57; H12 1.37 -4.49 4.38; H13 1.78 -3.03 5.32; H14 0.08 -3.43 5.01; C15 1.48 2.33 2.38; H16 1.15 3.39 2.30; H17 0.68 1.90 3.01; C18 2.76 2.26 3.23; H19 2.94 1.19 3.47; C20 2.57 3.02 4.55; H21 2.40 4.09 4.35; H22 1.71 2.63 5.11; H23 3.46 2.93 5.19; C24 4.00 2.77 2.50; H25 3.82 3.76 2.05; H26 4.33 2.02 1.74; H27 4.87 2.89 3.18; C28 -1.62 1.12 2.61; H29 -1.42 2.20 2.53; H30 -2.50 0.93 1.95; C31 -2.08 0.82 4.06; H32 -2.13 -0.28 4.20; C33 -1.10 1.40 5.09; H34 -1.04 2.49 4.97; H35 -0.09 0.99 4.99; H36 -1.45 1.19 6.12; C37 -3.48 1.38 4.33; H38 -4.21 1.01 3.60; H39 -3.46 2.48 4.27; H40 -3.83 1.11 5.34; Sc(s) -1.40 1.00 -0.27; Al(s) 0.86 -0.87 -0.30; Al(s) 1.40 1.95 0.30; Sc(s) 4.11 2.92 -0.33; H(l) 4.91 0.31 4.14; H(l) -4.80 2.36 1.89; H(l) -2.55 -2.44 4.78"}}, "notes": ["In RPBE the reactant lies above the free molecule at this structure, so barriers and rates from that state mean little there."], "doubts": ["The barrier to getting through the layer from the gas has no estimate here, and may be what limits this step."], "run_times": ["a search for a fragment's layers with the learned potential PET-MAD (268 atoms): 8,080 s on 16 vCPUs (Intel Xeon).", "anneals by molecular dynamics, and relaxations with a learned potential, and not DFT (177 atoms): 40 s on one shared H100.", "relaxations with a learned potential, and not DFT (177 atoms): 1 s on one shared H100.", "rev-vdW-DF2 relaxation of a slab in our DFT code, 4 runs (177 atoms): 186 to 305 s each on 16 vCPUs (AMD EPYC, Intel Xeon).", "rev-vdW-DF2 single point on a slab in our DFT code, with a search for lower electronic states, 4 runs (177 to 217 atoms): 93 to 282 s each on 16 vCPUs (AMD EPYC, Intel Xeon).", "a search for a fragment's poses with the learned potential PET-MAD (152 atoms): 2,147 s on 16 vCPUs (Intel Xeon).", "a search for a step's saddles with the learned potential PET-MAD, 2 runs (152 to 217 atoms): 3,283 to 4,422 s each on 16 vCPUs (Intel Xeon).", "a search for a fragment's poses among spectators with the learned potential PET-MAD (217 atoms): 3,708 s on 16 vCPUs (AMD EPYC).", "rev-vdW-DF2 search for a saddle and its ends in our DFT code, with the learned potential PET-MAD choosing the steps (217 atoms): 3,822 s on 16 vCPUs (Intel Xeon).", "r²SCAN+rVV10 single point on a slab in our DFT code, with a search for lower electronic states, 2 runs (177 to 217 atoms): 128 to 137 s each on 16 vCPUs (AMD EPYC).", "optB88-vdW single point on a slab in our DFT code, with a search for lower electronic states, 2 runs (177 to 217 atoms): 56 to 68 s each on 16 vCPUs (AMD EPYC, Intel Xeon).", "RPBE single point on a slab in our DFT code, with a search for lower electronic states, 2 runs (177 to 217 atoms): 48 to 74 s each on 16 vCPUs (AMD EPYC, Intel Xeon).", "rev-vdW-DF2 force constants of an adsorbate by finite differences in our DFT code, 7 runs (217 atoms): 920 to 3,005 s each on 16 vCPUs (AMD EPYC, Intel Xeon)."]}